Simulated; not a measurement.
{"formula": "NaPb2MnCl8", "space_group": "P2/m", "property": "plasma frequency and Fermi velocity", "method": {"name": "r²SCAN+U+rVV10 (U = 1.7 eV on Mn)", "program": "The DFT code and BoltzTraP2 26.3.1", "known_error": "In our tests on 28 metals, its plasma frequencies missed the measured ones by 13% in the median and were mostly too high, most of all in the magnets Fe and FeSn, at 1.7 and 2.6 times the measured."}, "notes": ["BoltzTraP2 interpolated the bands from 477 irreducible k-points. The sums over the Fermi surface are at 300 K, without spin–orbit coupling. The plasma frequency is Drude's, unscreened. All electrons are taken to have one mean free path λ, which isn't calculated. Correlations that make electrons heavier are left out.", "These figures depend on the U, and this method can leave a real Mott insulator metallic.", "These are the figures of the magnetic order that is given, and can change much with that order.", "The remaining notes are on the crystal's structure and ground state.", "r²SCAN+U+rVV10 can choose the wrong magnetic order, or give one to a crystal that really has none."], "caution": "The crystal's structure or ground state is in some doubt; see the notes after the results.", "structure": {"cell": {"a": 6.164, "b": 8.179, "c": 6.448, "beta": 91.19}, "sites": [["Na", "1a", 0, 0, 0], ["Pb", "2l", 0.5, 0.2552, 0.5], ["Mn", "1b", 0, 0.5, 0], ["Cl", "2m", 0.2576, 0, 0.66], ["Cl", "2n", 0.2254, 0.5, 0.6864], ["Cl", "4o", 0.2248, 0.2798, 0.1463]], "relaxed_in": "r²SCAN+U+rVV10 (U = 1.7 eV on Mn)", "starting_structure": "a calculated one from the Alexandria database"}, "values": {"plasma_frequency_eV": 1.47, "rms_fermi_velocity_1e5_m_per_s": 3.44, "resistivity_times_mean_free_path_1e-16_ohm_m2": 79.5, "lowest_plasma_frequency_eV": 0.44, "highest_plasma_frequency_eV": 2.17, "resistivity_times_mean_free_path_along_best_axis_1e-16_ohm_m2": 38.1, "resistivity_times_mean_free_path_along_worst_axis_1e-16_ohm_m2": 791, "spin_polarisation_of_current_percent": 100}, "ground_state": {"method": "r²SCAN+U+rVV10", "program": "dft", "energy_above_hull_meV_per_atom": 68, "magnetic_order": "ferromagnetic", "kind_of_order_is_decided_in_this_method": false}, "notes_on_the_results": {"notes": ["The plasma frequency is 2.17 eV along [101], 1.27 at 4° from [10−1] and 0.44 along b, with a root mean square of 1.47.", "The resistivity times λ is 38.1 × 10⁻¹⁶ Ω m² along [101], 97.6 at 3° from [10−1] and 791 along b, with a harmonic mean of 79.5.", "The mean plasma frequency is 1.47 eV for the majority spin and 0.05 eV for the minority spin, which add in squares. In these sums the two spins have 0.19 and 0.00 states per eV and atom. With one relaxation time, the current's spin polarisation is 100%, in favour of the majority spin.", "The remaining notes are on the crystal's structure and ground state.", "The magnetic order is undecided, since the lowest states are too close to rank with confidence.", "The ground state's Fermi level lies about 0.5 eV below a gap of about 3.1 eV, with 1 hole between them for every 12 atoms.", "The crystal comes out as a metal with its U, which suits insulators: a U favours moments, and an order of charges or orbitals that would open a gap can be missed."]}, "run_times": {"this_property": ["r²SCAN+U+rVV10 single point with band energies, 5 runs (12 atoms, 256 k-points, spin-polarised): from 16 s (bands at 73 k-points) to 57 s (bands at 477 k-points) on 16 vCPUs, summing to 2.4 min.", "BoltzTraP2, band interpolation and Boltzmann transport, 3 runs (12 atoms, 6 bands): from 3 s (73 irreducible k-points) to 5 s (477 irreducible k-points) on 4 vCPUs (AMD EPYC), summing to 11 s.", "Together these used 39 vCPU-minutes."]}}